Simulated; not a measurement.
{"formula": "Ti6WAl5", "space_group": "Cmmm", "property": "Bader charges", "method": {"name": "r²SCAN, with Bader's analysis of the density", "program": "our DFT code", "known_error": "In our tests on over 100 crystals, our DFT code's and VASP's mean charges of an element differed by 0.01 e in the median, and by about 0.3 e at most, in perchlorates, where our DFT code's match a calculation with all the electrons."}, "notes": ["Sites are numbered by element in the order of the structure's list, and are given only where an element's atoms differ by 0.05 e or more.", "A Bader charge is not an oxidation state: in a salt it's usually smaller, and in an alloy it also counts how the atoms share the space.", "Our own script averages the atoms' charges, and gives any maximum of the density on a bond between two like atoms of a non-metal or metalloid to those atoms.", "Electrons between the atoms, as in an electride, count as an atom's unless the density has a maximum there.", "The values leave out spin–orbit coupling."], "structure": {"cell": {"a": 4.128, "b": 12.549, "c": 7.441}, "sites": [["Ti", "4k", 0, 0, 0.24], ["Ti", "8n", 0, 0.3333, 0.245], ["W", "2b", 0.5, 0, 0], ["Al", "2c", 0.5, 0, 0.5], ["Al", "4i", 0, 0.1633, 0], ["Al", "4j", 0, 0.1671, 0.5]], "relaxed_in": "r²SCAN", "starting_structure": "a calculated one from the Alexandria database"}, "values": {"mean_charges_e": {"Ti": 0.88, "W": -2.12, "Al": -0.64}, "charges_of_unlike_sites_e": {"Ti1": 0.96, "Ti2": 0.85, "Al1": -0.7, "Al2": -0.38, "Al3": -0.86}, "mean_basin_volumes_Å3": {"Ti": 12.3, "W": 26.3, "Al": 18.5}}, "ground_state": {"method": "r²SCAN", "program": "our DFT code", "energy_above_hull_meV_per_atom": 40, "magnetic_order": "none"}, "run_times": {"this_property": ["Our DFT code, r²SCAN single point with Bader charges (12 atoms, 480 k-points): 37 s on 16 vCPUs (Intel Xeon)."]}}